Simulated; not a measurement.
{"series": "Substitutes for Ge, and its vacancy, at the Lomer edge dislocation in Ge", "what_changes": "the defect", "about": "These values are gathered from the members' own records, and the series may have further members that aren't given here. A pair of members is compared in the methods that have both. The methods disagree on it if two put it in opposite orders, each by more than any stated margin, and it's otherwise too close to tell if one is within that margin. Signs are counted likewise. A percentage is null where the mean size is within the margin. Agreement between methods doesn't show that they're right.", "quantities": [{"quantity": "the binding energy at the best place found, with the Fermi level at mid-gap unless a note says otherwise, in eV (positive for attraction)", "methods_and_checks": ["Plane-wave PAW DFT, on periodic arrays of dislocations 1 to 4 nm apart. r²SCAN relaxed the structures, and the other methods are single points. This kind of calculation missed its small check against measurements. In Si, r²SCAN binds neutral O 44% and neutral B 90% more strongly than measured, and neutral Au 53% more weakly, though measurements average over sites. A weaker check of sites, mostly against images of nitride alloys, passed with 9 of 10: in eight cases in GaN, AlN and diamond (four from one experiment) r²SCAN puts the solute on the observed side of the core, as its size alone would, and in GaN it picks the dislocation that gathers more Al, but not the one that gathers more Mg. Binding energies in other hosts, and the charge levels, are unchecked."], "members": [{"member": "vacancy", "note": "Its Fermi level is 12% of the way up the gap. In r²SCAN the clean cell would itself take up charge at that Fermi level, so the neutral line isn't the true reference there. Its record lists other doubts.", "r²SCAN": 1.33, "HSE06": 1.49, "dielectric-dependent r²SCAN hybrid": 1.38}, {"member": "B", "note": "Its charge is −1 at the core and −1 in the perfect crystal. Its Fermi level is 12% of the way up the gap. In r²SCAN the clean cell would itself take up charge at that Fermi level, so the neutral line isn't the true reference there. Its record lists other doubts.", "r²SCAN": 0.74, "HSE06": 0.76, "dielectric-dependent r²SCAN hybrid": 0.76}, {"member": "C", "note": "Its Fermi level is 12% of the way up the gap. In r²SCAN the clean cell would itself take up charge at that Fermi level, so the neutral line isn't the true reference there. Its record lists other doubts.", "r²SCAN": 1.57, "HSE06": 1.65, "dielectric-dependent r²SCAN hybrid": 1.62}, {"member": "N", "note": "Its charge is +1 at the core and +1 in the perfect crystal. Its Fermi level is 12% of the way up the gap. In r²SCAN the clean cell would itself take up charge at that Fermi level, so the neutral line isn't the true reference there. Its record lists other doubts.", "r²SCAN": 2.02, "HSE06": 2.14, "dielectric-dependent r²SCAN hybrid": 2.08}, {"member": "Al", "note": "Its charge is −1 at the core and −1 in the perfect crystal. Its Fermi level is 12% of the way up the gap. In r²SCAN the clean cell would itself take up charge at that Fermi level, so the neutral line isn't the true reference there. Its record lists other doubts.", "r²SCAN": 0.59, "HSE06": 0.63, "dielectric-dependent r²SCAN hybrid": 0.61}, {"member": "Si", "note": "Its Fermi level is 12% of the way up the gap. In r²SCAN the clean cell would itself take up charge at that Fermi level, so the neutral line isn't the true reference there. Its record lists other doubts.", "r²SCAN": 0.15, "HSE06": 0.17, "dielectric-dependent r²SCAN hybrid": 0.16}, {"member": "P", "note": "Its charge is +1 at the core and +1 in the perfect crystal. Its Fermi level is 12% of the way up the gap. In r²SCAN the clean cell would itself take up charge at that Fermi level, so the neutral line isn't the true reference there. Its record lists other doubts.", "r²SCAN": 0.76, "HSE06": 0.8, "dielectric-dependent r²SCAN hybrid": 0.77}, {"member": "S", "note": "Its charge is +2 at the core and +2 in the perfect crystal. Its Fermi level is 12% of the way up the gap. In r²SCAN the clean cell would itself take up charge at that Fermi level, so the neutral line isn't the true reference there. Its record lists other doubts.", "r²SCAN": 1.01, "HSE06": 1.08, "dielectric-dependent r²SCAN hybrid": 1.03}, {"member": "Ti", "note": "Its charge is −1 at the core and 0 in the perfect crystal. Its Fermi level is 12% of the way up the gap. In r²SCAN the clean cell would itself take up charge at that Fermi level, so the neutral line isn't the true reference there. Its record lists other doubts.", "r²SCAN": 0.92, "HSE06": 1.04, "dielectric-dependent r²SCAN hybrid": 0.94}, {"member": "Cr", "note": "Its charge is −2 at the core and 0 in the perfect crystal. Its Fermi level is 12% of the way up the gap. In r²SCAN the clean cell would itself take up charge at that Fermi level, so the neutral line isn't the true reference there. Its record lists other doubts.", "r²SCAN": 0.73, "HSE06": 0.86, "dielectric-dependent r²SCAN hybrid": 0.71}, {"member": "Mn", "note": "Its charge is −2 at the core and 0 in the perfect crystal. Its Fermi level is 12% of the way up the gap. In r²SCAN the clean cell would itself take up charge at that Fermi level, so the neutral line isn't the true reference there. Its record lists other doubts.", "r²SCAN": 1.08, "HSE06": 1.3, "dielectric-dependent r²SCAN hybrid": 1.11}, {"member": "Fe", "note": "Its charge is −2 at the core and −1 in the perfect crystal. Its Fermi level is 12% of the way up the gap. In r²SCAN the clean cell would itself take up charge at that Fermi level, so the neutral line isn't the true reference there. Its record lists other doubts.", "r²SCAN": 0.65, "HSE06": 0.92, "dielectric-dependent r²SCAN hybrid": 0.66}, {"member": "Zn", "note": "Its charge is −2 at the core and −2 in the perfect crystal. Its Fermi level is 12% of the way up the gap. In r²SCAN the clean cell would itself take up charge at that Fermi level, so the neutral line isn't the true reference there. Its record lists other doubts.", "r²SCAN": 0.96, "HSE06": 1.11, "dielectric-dependent r²SCAN hybrid": 1.01}, {"member": "Ga", "note": "Its charge is −1 at the core and −1 in the perfect crystal. Its Fermi level is 12% of the way up the gap. In r²SCAN the clean cell would itself take up charge at that Fermi level, so the neutral line isn't the true reference there. Its record lists other doubts.", "r²SCAN": 0.46, "HSE06": 0.53, "dielectric-dependent r²SCAN hybrid": 0.49}, {"member": "As", "note": "Its charge is +1 at the core and +1 in the perfect crystal. Its Fermi level is 12% of the way up the gap. In r²SCAN the clean cell would itself take up charge at that Fermi level, so the neutral line isn't the true reference there. Its record lists other doubts.", "r²SCAN": 0.44, "HSE06": 0.47, "dielectric-dependent r²SCAN hybrid": 0.45}, {"member": "Se", "note": "Its charge is +2 at the core and +2 in the perfect crystal. Its Fermi level is 12% of the way up the gap. In r²SCAN the clean cell would itself take up charge at that Fermi level, so the neutral line isn't the true reference there. Its record lists other doubts.", "r²SCAN": 0.67, "HSE06": 0.73, "dielectric-dependent r²SCAN hybrid": 0.68}, {"member": "In", "note": "Its charge is −1 at the core and −1 in the perfect crystal. Its Fermi level is 12% of the way up the gap. In r²SCAN the clean cell would itself take up charge at that Fermi level, so the neutral line isn't the true reference there. Its record lists other doubts.", "r²SCAN": 1.16, "HSE06": 1.2, "dielectric-dependent r²SCAN hybrid": 1.19}, {"member": "Sn", "note": "Its Fermi level is 12% of the way up the gap. In r²SCAN the clean cell would itself take up charge at that Fermi level, so the neutral line isn't the true reference there. Its record lists other doubts.", "r²SCAN": 0.68, "HSE06": 0.67, "dielectric-dependent r²SCAN hybrid": 0.69}, {"member": "Sb", "note": "Its charge is +1 at the core and +1 in the perfect crystal. Its Fermi level is 12% of the way up the gap. In r²SCAN the clean cell would itself take up charge at that Fermi level, so the neutral line isn't the true reference there. Its record lists other doubts.", "r²SCAN": 0.41, "HSE06": 0.35, "dielectric-dependent r²SCAN hybrid": 0.41}, {"member": "Te", "note": "Its charge is +1 at the core and +2 in the perfect crystal. Its Fermi level is 12% of the way up the gap. In r²SCAN the clean cell would itself take up charge at that Fermi level, so the neutral line isn't the true reference there. Its record lists other doubts."}, {"member": "Pb", "note": "Its Fermi level is 12% of the way up the gap. In r²SCAN the clean cell would itself take up charge at that Fermi level, so the neutral line isn't the true reference there. Its record lists other doubts.", "r²SCAN": 0.99, "HSE06": 0.96, "dielectric-dependent r²SCAN hybrid": 1.0}, {"member": "Bi", "note": "Its charge is +1 at the core and +1 in the perfect crystal. Its Fermi level is 12% of the way up the gap. In r²SCAN the clean cell would itself take up charge at that Fermi level, so the neutral line isn't the true reference there. Its record lists other doubts.", "r²SCAN": 0.79, "HSE06": 0.7, "dielectric-dependent r²SCAN hybrid": 0.77}]}]}